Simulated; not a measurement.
{"formula": "C20H24N2", "space_group": "P-1", "property": "refractive index and optical absorption", "method": {"name": "r²SCAN+rVV10 by independent particles, moved to HSE06's gap, without excitons, local fields, phonons or spin–orbit coupling", "program": "dft", "known_error": "In our tests on three crystals of molecules or rare-gas atoms the refractive index was 6 to 9% too high, partly because their relaxed cells are denser than the measured ones."}, "notes": ["Local fields, which are strong in a molecule or a molecular ion, would lower the index most along its bonds, and can halve the birefringence.", "The onsets rest on HSE06's gap, which is too narrow in such crystals, and leave out excitons, which lower a real edge and so take back much of that error, or reverse it. In our two tests, that gap lay 0.3 and 0.4 eV above the measured edge of absorption.", "Coordinates of k are in the reciprocal axes of the conventional cell.", "The remaining notes are on the crystal's structure and ground state.", "In a crystal of molecules, the gap in r²SCAN+rVV10 was typically 35 to 45% narrower than by G₀W₀ in our tests."], "caution": "Some of these results are doubtful; see the notes after them.", "values": {"refractive_index_at_long_wavelengths": 1.74, "electronic_permittivity": 3.03, "refractive_index_at_589_nm": 1.78, "refractive_index_at_589_nm_by_polarisation": {"at 15° from a": 1.59, "at 21° from c": 1.8, "at 51° from b": 1.94}, "birefringence_at_long_wavelengths": 0.304, "birefringence_at_589_nm": 0.349, "abbe_number": 23, "onset_of_direct_absorption_at_1_per_μm_eV": 3.58, "onset_above_band_gap_eV": 0.01, "onset_of_direct_absorption_at_10_per_μm_eV": 5.16, "direct_absorption_at_589_nm_per_μm": 0, "efficiency_of_an_ideal_solar_cell_0.5_μm_thick_by_direct_absorption_percent": 0.8}, "structure": {"cell": {"a": 7.45, "b": 7.572, "c": 7.988, "alpha": 71.12, "beta": 84.82, "gamma": 70.49}, "sites": [["C", "2i", 0.0724, 0.2505, 0.4953], ["C", "2i", 0.0763, 0.4215, 0.0621], ["C", "2i", 0.1815, 0.095, 0.2521], ["C", "2i", 0.1903, 0.0831, 0.4306], ["C", "2i", 0.2469, 0.4713, 0.0911], ["C", "2i", 0.2868, 0.9576, 0.9982], ["C", "2i", 0.2957, 0.9408, 0.1894], ["C", "2i", 0.3143, 0.9131, 0.5449], ["C", "2i", 0.4206, 0.7759, 0.3077], ["C", "2i", 0.4296, 0.7604, 0.4849], ["H", "2i", 0.0755, 0.6956, 0.5512], ["H", "2i", 0.0742, 0.2044, 0.6396], ["H", "2i", 0.1275, 0.3749, 0.4486], ["H", "2i", 0.1514, -0.0493, 0.9624], ["H", "2i", 0.2049, 0.5873, 0.1541], ["H", "2i", 0.3072, 0.5321, 0.9644], ["H", "2i", 0.3025, 0.096, 0.9108], ["H", "2i", 0.3213, 0.9036, 0.6826], ["H", "2i", 0.353, 0.3414, 0.1742], ["H", "2i", 0.4008, 0.8372, 0.9692], ["H", "2i", 0.5133, 0.6591, 0.2586], ["H", "2i", 0.4718, 0.3692, 0.4256], ["N", "2i", 0.0492, 0.2553, 0.1333]], "relaxed_in": "r²SCAN+rVV10", "starting_structure": "a measured one from the Crystallography Open Database"}, "ground_state": {"method": "r²SCAN+rVV10", "program": "dft", "energy_above_hull_meV_per_atom": 134, "magnetic_order": "none"}, "notes_on_the_results": {"notes": ["Every transition is moved up by 0.95 eV, which makes the least direct gap 3.58 eV, as in HSE06. That is also its band gap, to within 0.02 eV.", "The transition across r²SCAN+rVV10's least direct gap, at a point near k = (0.38, 0.07, 0.12), is forbidden or nearly so: its Kane energy 2|p|²/m is under 0.01 eV. The first transition at that point whose mean Kane energy is 1 eV or more lies 1.69 eV higher.", "Some polarisation reaches 1 per μm at 3.58 eV, but from 4.60 to 5.10 eV none does, and only at 5.22 eV do they all. The first polarisation lies at 52° from c and the last at 6° from a, 74° apart. In between, the strongest absorption falls back to 0.00 per μm, at 4.74 eV.", "Up to 11 eV, the mean ε₂, smoothed by 0.1 eV, has peaks of 6.9 at 5.7 eV, 0.70 at 7.0 eV, 0.59 at 7.7 eV and 1.1 at 8.9 eV.", "A weaker band lies below the main absorption, and the onset at 1 per μm may be either's.", "The remaining notes are on the crystal's structure and ground state.", "Its volume ends 7% smaller than in the measured structure from which it began. The calculation leaves out thermal and zero-point expansion."]}, "run_times": {"this_property": ["HSE06 single point with band energies (46 atoms, 3×3×3 k-mesh, bands at 11 k-points): 56 s on 16 vCPUs (Intel Xeon).", "r²SCAN+rVV10 single point with independent-particle optics (46 atoms, 48 k-points, 161 bands, k·p interpolation between the k-points): 16 s on 16 vCPUs (AMD EPYC).", "r²SCAN+rVV10 single point with independent-particle optics (46 atoms, 48 k-points, 1 k-point for the optics, 63 empty bands): 17 s on 16 vCPUs (AMD EPYC).", "Together these used 24 vCPU-minutes."]}}